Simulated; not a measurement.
{"formula": "LaY3V4O16", "space_group": "C222", "property": "refractive index and optical absorption", "method": {"name": "r²SCAN by independent particles, moved to HSE06's gap, without excitons, local fields, phonons or spin–orbit coupling", "program": "dft", "known_error": "In our tests on 54 crystals with direct gaps over 1.2 eV, it missed the refractive index measured below the gap by 3% on average, while Abbe numbers were about a quarter too high, and absorption near the edge was often only half the measured."}, "notes": ["r²SCAN misplaces the f levels of La, so the transitions from or to them are unreliable.", "The onsets share the error of HSE06's gap. In our tests on 35 oxides of early transition metals to which it gave over 4 eV, HSE06's gap was always wider than the measured one, mostly an edge of absorption, by 1.0 eV on average.", "The remaining notes are on the crystal's structure and ground state.", "In our tests on thirteen oxides of pentavalent V, the gap in r²SCAN was from 13% narrower than the measured one to 30% wider, and more often wider."], "values": {"refractive_index_at_long_wavelengths": 2.02, "electronic_permittivity": 4.09, "refractive_index_at_589_nm": 2.07, "refractive_index_at_589_nm_by_polarisation": {"along a": 2.19, "along b": 2.01, "along c": 2.01}, "birefringence_at_long_wavelengths": 0.166, "birefringence_at_589_nm": 0.18, "abbe_number": 28, "onset_of_direct_absorption_at_1_per_μm_eV": 4.83, "onset_above_band_gap_eV": 0.32, "onset_of_direct_absorption_at_10_per_μm_eV": 5.22, "direct_absorption_at_589_nm_per_μm": 0, "efficiency_of_an_ideal_solar_cell_0.5_μm_thick_by_direct_absorption_percent": 0.0}, "structure": {"cell": {"a": 6.353, "b": 10.169, "c": 10.232}, "sites": [["La", "2a", 0, 0, 0], ["Y", "2c", 0.5, 0, 0.5], ["Y", "4k", 0.25, 0.25, 0.2549], ["V", "2b", 0, 0.5, 0], ["V", "2d", 0, 0, 0.5], ["V", "4k", 0.25, 0.25, 0.7403], ["O", "8l", 0.0745, 0.1621, 0.831], ["O", "8l", 0.0768, 0.3428, 0.6518], ["O", "8l", 0.1656, 0.4064, 0.0931], ["O", "8l", 0.1719, 0.0914, 0.4089]], "relaxed_in": "r²SCAN", "starting_structure": "a guess, made by putting other elements into another crystal's structure, and relaxing or resizing it with learned potentials"}, "ground_state": {"method": "r²SCAN", "program": "dft", "energy_above_hull_meV_per_atom": 9, "magnetic_order": "none"}, "notes_on_the_results": {"notes": ["Every transition is moved up by 1.15 eV, which makes the least direct gap 4.51 eV, as in HSE06. That is also its band gap.", "The transition across r²SCAN's least direct gap, at Γ, is forbidden or nearly so: its Kane energy 2|p|²/m is under 0.01 eV. The first transition at that point whose mean Kane energy is 1 eV or more lies 0.45 eV higher.", "Direct absorption that is under 1 per μm, but can still matter in a thick piece, begins at the least direct gap of 4.51 eV.", "Some polarisation reaches 1 per μm at 4.80 eV, and at 4.92 eV all of them do, a spread of 0.12 eV. By axis, it is first reached at 4.92 eV along a, 4.80 eV along b and 4.82 eV along c.", "Up to 12 eV, the mean ε₂, smoothed, has peaks of 5.8 at 5.6 eV, 6.0 at 8.1 eV, 5.7 at 8.8 eV and 4.7 at 10.4 eV."]}, "run_times": {"this_property": ["HSE06 single point with band energies (24 atoms, 18 k-points, bands at 4 k-points): 25 s on 16 vCPUs (AMD EPYC).", "r²SCAN single point with independent-particle optics, 2 runs (24 atoms, 48 k-points): 48 s (1 k-point for the optics, 85 empty bands) and 15 min (119 empty bands) on 4 vCPUs (AMD EPYC).", "Together these used 72 vCPU-minutes."]}}